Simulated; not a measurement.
{"formula": "ScZr2Cu", "space_group": "I4/mmm", "property": "Bader charges", "method": {"name": "r²SCAN, with Bader's analysis of the density", "program": "our DFT code", "known_error": "In our tests on over 100 crystals, our DFT code's and VASP's mean charges of an element differed by 0.01 e in the median, and by about 0.3 e at most, in perchlorates, where our DFT code's match a calculation with all the electrons."}, "notes": ["Sites are numbered by element in the order of the structure's list, and are given only where an element's atoms differ by 0.05 e or more.", "A Bader charge is not an oxidation state: in a salt it's usually smaller, and in an alloy it also counts how the atoms share the space.", "Our own script averages the atoms' charges, and gives any maximum of the density on a bond between two like atoms of a non-metal or metalloid to those atoms.", "Electrons between the atoms, as in an electride, count as an atom's unless the density has a maximum there."], "caution": "The crystal's structure or ground state is in some doubt; see the notes after the results.", "values": {"mean_charges_e": {"Sc": 1.33, "Zr": 0.04, "Cu": -1.41}, "charges_of_unlike_sites_e": {"Zr1": -0.22, "Zr2": 0.3}, "mean_basin_volumes_Å3": {"Sc": 12.5, "Zr": 23.4, "Cu": 21.5}}, "structure": {"cell": {"a": 4.539, "c": 15.685}, "sites": [["Sc", "4e", 0, 0, 0.1443], ["Zr", "4c", 0, 0.5, 0], ["Zr", "4e", 0, 0, 0.36], ["Cu", "4d", 0, 0.5, 0.25]], "relaxed_in": "r²SCAN", "starting_structure": "a calculated one from the Alexandria database"}, "ground_state": {"method": "r²SCAN", "program": "our DFT code", "energy_above_hull_meV_per_atom": 50, "magnetic_order": "ferromagnetic", "kind_of_order_is_decided_in_this_method": false}, "notes_on_the_results": {"notes": ["The remaining notes are on the crystal's structure and ground state.", "The magnetic order is undecided, since the lowest states are too close to rank with confidence. DFT often gives a metal weak moments that the real one lacks, so this one's may not be real."]}, "run_times": {"this_property": ["Our DFT code, r²SCAN single point with Bader charges (8 atoms, 576 k-points, spin-polarised): 88 s on 4 vCPUs (AMD EPYC)."]}}